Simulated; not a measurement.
{"formula": "Na2CoAuO4", "space_group": "Amm2", "property": "relaxed structure and formation energy", "method": {"name": "r²SCAN+U (U = 2.3 eV on Co)", "program": "our DFT code", "known_error": "On oxides and halides with a U in our tests, it missed measured formation enthalpies by 0.03 eV per atom and volumes by 1% on average. Its competing phases and elements may have used any of our builds. Put on one zero, their energies agreed within 0.13 meV per atom in nine of ten, but about one magnetic run in fifty ended in another state."}, "notes": ["A learned potential took the relaxation's first steps, and DFT finished it. No distortion of lower symmetry was looked for, except any that an order of spins or orbitals brings, so the crystal may be unstable against one.", "The values with spin–orbit coupling rest on a further run, with no atom moved and the spins started along c. All the others leave it out. In our tests on six compounds, our DFT code and VASP differed by 0.01 eV per atom on average in the coupling's effect on the formation energy.", "The hull is built from a list of measured and predicted phases of these elements, in the same method. Most of those were relaxed by a learned potential and then loosely by DFT, which in a few left the potential's cell as it was.", "The energies of the metals with a U, and of O₂, F₂ and Cl₂, each have a shift that is fitted to measured formation enthalpies.", "A label such as Na1 counts that element's sites, in the structure's order.", "The formation energy is relative to bcc Na, Co's fitted energy, fcc Au and O₂'s fitted energy.", "Our list of phases has no other structure of this formula, so none was compared.", "Its gap is called direct or indirect in the zone of the magnetic cell, which is twice as large as the crystal's primitive cell and folds its bands.", "In our tests on oxides, the gap in r²SCAN with a U missed measured ones by 0.5 eV on average, and was about as often too wide as too narrow.", "r²SCAN+U can choose the wrong magnetic order, or give one to a crystal that really has none."], "caution": "Some of these results are doubtful; see the notes after them.", "structure": {"cell": {"a": 5.669, "b": 3.542, "c": 11.061}, "sites": [["Na", "2a", 0, 0, 0], ["Na", "2b", 0.5, 0, 0.4326], ["Co", "2a", 0, 0, 0.7182], ["Au", "2b", 0.5, 0, 0.7124], ["O", "4c", 0.2254, 0, 0.5994], ["O", "4c", 0.2371, 0, 0.8315]], "relaxed_in": "r²SCAN+U (U = 2.3 eV on Co)", "before_relaxation": {"source": "a calculated one from the Open Quantum Materials Database", "space_group": "Amm2", "cell": {"a": 5.705, "b": 3.5, "c": 11.013}, "sites": [["Na", "2a", 0, 0, 0], ["Na", "2b", 0.5, 0, 0.4299], ["Co", "2a", 0, 0, 0.7168], ["Au", "2b", 0.5, 0, 0.7101], ["O", "4c", 0.2234, 0, 0.5956], ["O", "4c", 0.2354, 0, 0.8314]]}}, "values": {"formation_energy_eV_per_atom": -1.17, "energy_above_hull_meV_per_atom": 86, "band_gap_eV": 2.14, "gap_is_direct": false, "least_direct_gap_eV": 2.16, "density_g_per_cm3": 5.47, "volume_Å3_per_atom": 13.88, "magnetic_order": "antiferromagnetic", "kind_of_order_is_decided_in_this_method": true, "net_moment_μB_per_formula_unit": 0.0, "formation_energy_with_spin_orbit_eV_per_atom": -1.183, "band_gap_with_spin_orbit_eV": 2.07, "dimensions_of_bonding": 3, "is_polar": true, "nearest_neighbours_Å": {"Co–O": 1.83, "Au–O": 1.99, "Na–O": 2.3}, "neighbours": {"Na1": "6 O (2 at 2.30 and 4 at 2.44 Å) [distorted NaO₆ trigonal prism]", "Na2": "6 O (2 at 2.41 and 4 at 2.57 Å) [NaO₆ trigonal prism]", "Co": "4 O (2 at 1.83 and 2 at 1.84 Å) [CoO₄ square]", "Au": "4 O (2 at 1.99 and 2 at 2.00 Å) [AuO₄ square, angles 80 to 102°]", "O1": "1 Co at 1.83 Å, 1 Au at 2.00 Å (Co–O–Au 95°) and 3 Na (1 at 2.41 and 2 at 2.44 Å)", "O2": "1 Co at 1.84 Å, 1 Au at 1.99 Å (Co–O–Au 96°) and 3 Na (1 at 2.30 and 2 at 2.57 Å)"}, "shortest_distances_of_other_pairs_Å": {"Co–Au": 2.84, "Na–Co": 2.99, "Na–Au": 3.01, "Na–Na": 3.42, "Co–Co": 3.54, "Au–Au": 3.54}, "lowest_mixture_of_other_formulas": [{"formula": "NaAuO2", "space_group": "P2_1/c", "share_of_atoms": 0.5, "formation_energy_eV_per_atom": -0.979, "structure_is_by_analogy": true}, {"formula": "NaCoO2", "space_group": "R-3m", "share_of_atoms": 0.5, "formation_energy_eV_per_atom": -1.532, "structure_is_from": "the Materials Project"}], "energy_above_that_mixture_meV_per_atom": 86}, "notes_on_the_results": {"notes": ["Through its 6 O, Na1 shares edges with 6 Na and 3 Co, and corners with 6 Au. Through its 6 O, Na2 shares edges with 6 Na and 3 Au, and corners with 6 Co. Through its 4 O, Co shares edges with 3 Na and 2 Au, and corners with 6 Na. Through its 4 O, Au shares edges with 3 Na and 2 Co, and corners with 6 Na.", "Occupations of the d shells' natural orbitals, out of 1 for each spin, with U = 2.3 eV on Co: Co, majority 1.00 × 3, 0.96, 0.53 and minority 1.00, 0.95, 0.36, 0.17 × 2.", "The electrons with a U may settle in several states, and this is the lowest that a search found in this cell."]}, "run_times": {"relaxation_and_ground_state": ["The learned potential PET-OMat, first guess at the structure, which DFT may not use (8 atoms): 8 s on 4 vCPUs (Intel Xeon).", "Our DFT code, r²SCAN+U single point, 18 runs (spin-polarised): from 9 s (8 atoms, 48 k-points, light settings) to 54 s (8 atoms, 384 k-points) on 4 vCPUs (Intel Xeon), summing to 7.1 min.", "Our DFT code, r²SCAN+U single point, 3 runs (spin-polarised): from 7 s (16 atoms, 72 k-points, light settings) to 32 s (32 atoms, 36 k-points, light settings) on 16 vCPUs, summing to 55 s.", "Our DFT code, r²SCAN+U search for the lowest filling of the orbitals, 3 runs (spin-polarised, light settings): from 27 s (16 atoms, 18 k-points) to 43 s (8 atoms, 36 k-points) on 4 vCPUs (Intel Xeon), summing to 1.8 min.", "Our DFT code, r²SCAN+U relaxation (8 atoms, 72 k-points, spin-polarised, 7 steps): 19 s on 4 vCPUs (Intel Xeon).", "Our DFT code, r²SCAN+U relaxation (8 atoms, 144 k-points, spin-polarised, 7 steps): 8 s on 16 vCPUs (AMD EPYC).", "Our DFT code, r²SCAN+U single point (8 atoms, 48 k-points, light settings): 12 s on 4 vCPUs (Intel Xeon).", "Our DFT code, r²SCAN+U single point with band energies, 3 runs (16 atoms, 192 k-points, spin-polarised): from 14 s (bands at 21 k-points) to 71 s (bands at 97 k-points) on 16 vCPUs, summing to 2.0 min.", "Our DFT code, r²SCAN+U single point with band energies (16 atoms, 24 k-points, bands at 11 k-points, spin-polarised): 24 s on 4 vCPUs (Intel Xeon).", "Our DFT code, r²SCAN+U+SOC single point with band energies (16 atoms, 24 k-points, bands at 11 k-points): 12 s on 16 vCPUs (AMD EPYC).", "Together these used 92 vCPU-minutes."]}}